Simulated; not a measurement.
{"formula": "Fe2CrAl", "space_group": "Fm-3m", "property": "relaxed structure and formation energy", "method": {"name": "r²SCAN", "program": "dft", "known_error": "On magnetic metals in our tests, it missed measured formation enthalpies by 0.08 eV per atom and volumes by 2% on average."}, "notes": ["A learned potential took the relaxation's first steps, and DFT finished it. No distortion of lower symmetry was looked for, except any that an order of spins or orbitals brings, so the crystal may be unstable against one.", "The hull is built from a list of measured and predicted phases of these elements, in the same method. Most of those were relaxed by a learned potential and then loosely by DFT, which in a few left the potential's cell as it was.", "In our tests the cohesive energies of 22 transition metals missed by 0.4 eV per atom on average, and a compound carries its elements' errors in proportion.", "The states at the Fermi level are averaged over about 0.1 eV.", "r²SCAN puts the magnetic metals Cr, Fe and Co too low in energy beside many of their compounds, so one that has been made can seem unstable, most of all where that element is among its competing phases. In our tests, the formation energies of CoSb, Co₂P, Zr₂Co, HfCo₂, FeGe, FeSi and Cr₃Si lay about 0.1 to 0.2 eV per atom above measured ones, but those of Pt's alloys with Cr or Fe (CrPt₃, FePt, FePt₃ and Fe₃Pt) lay about as far below.", "r²SCAN can give a metal moments that are too large, or that the real one lacks, and can choose the wrong order."], "caution": "Some of these results are doubtful; see the notes after them.", "values": {"formation_energy_eV_per_atom": 0.006, "energy_above_hull_meV_per_atom": 176, "cohesive_energy_eV_per_atom": 4.1, "band_gap_eV": 0.0, "states_at_fermi_level_per_eV_per_atom": 0.6, "unenhanced_sommerfeld_coefficient_mJ_per_K2_per_mol_of_atoms": 1.41, "density_g_per_cm3": 6.57, "volume_Å3_per_atom": 12.05, "magnetic_order": "antiferromagnetic", "kind_of_order_is_decided_in_this_method": true, "net_moment_μB_per_formula_unit": 0.0, "dimensions_of_bonding": 3, "is_polar": false, "nearest_neighbours_Å": {"Fe–Al": 2.5, "Fe–Cr": 2.5}, "neighbours": {"Fe": "4 Cr at 2.50 Å, 4 Al at 2.50 Å and 6 Fe at 2.89 Å", "Cr": "8 Fe at 2.50 Å and 6 Al at 2.89 Å", "Al": "8 Fe at 2.50 Å and 6 Cr at 2.89 Å"}, "lowest_mixture_of_other_formulas": [{"formula": "Fe2Al", "space_group": "P-3m1", "share_of_atoms": 0.75, "formation_energy_eV_per_atom": -0.227, "structure_is_from": "Alexandria"}, {"formula": "Cr", "share_of_atoms": 0.25}], "energy_above_that_mixture_meV_per_atom": 176}, "measured": ["Measured: saturation moment per atom 0.417 μB (L21, 4.2 K).", "Measured: saturation moment per atom 0.3952 μB (2 K, SQUID)."], "structure": {"cell": {"a": 5.778}, "sites": [["Fe", "8c", 0.25, 0.25, 0.25], ["Cr", "4a", 0, 0, 0], ["Al", "4b", 0.5, 0.5, 0.5]], "relaxed_in": "r²SCAN", "before_relaxation": {"source": "a calculated one from the Materials Project", "space_group": "Fm-3m", "cell": {"a": 5.625}, "sites": [["Fe", "8c", 0.25, 0.25, 0.25], ["Cr", "4a", 0, 0, 0], ["Al", "4b", 0.5, 0.5, 0.5]]}}, "notes_on_the_results": {"notes": ["The formation energy is relative to ferromagnetic bcc Fe, antiferromagnetic bcc Cr and fcc Al.", "Another structure of this formula, one from the Materials Project in space group P4/mmm, lies 43 meV per atom above the crystal.", "The relaxed crystal is itself among the listed phases, one from the Materials Project, and the Materials Project or the COD lists a sample in its space group.", "In its magnetic order, a distortion strains the crystal by up to 0.6% and shifts atoms by up to 0.06 Å, which is averaged out in the structure that is given."]}, "run_times": {"relaxation_and_ground_state": ["r²SCAN single point, 17 runs: from 3 s (4 atoms, 1,024 k-points, light settings) to 97 s (8 atoms, 864 k-points, spin-polarised) on 4 vCPUs (AMD EPYC), summing to 7.2 min.", "r²SCAN relaxation, with its SCF unconverged (4 atoms, 1,024 k-points, spin-polarised, 4 steps): 62 s on 4 vCPUs (AMD EPYC).", "r²SCAN relaxation, 4 runs (spin-polarised): from 33 s (4 atoms, 16×16×16 k-mesh, 5 steps) to 3.1 min (8 atoms, 392 k-points, 12 steps) on 16 vCPUs (AMD EPYC), summing to 6.4 min.", "r²SCAN single point with band energies (8 atoms, 864 k-points, bands at 205 k-points, spin-polarised): 51 s on 16 vCPUs (Intel Xeon).", "Together these used 2.5 vCPU-hours."]}}